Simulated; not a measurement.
{"formula": "Eu3Al2As4", "space_group": "C2/c", "property": "surface energy and work function", "of": {"face": "(1 1 0)", "termination": "AlAs, with Eu at 0.18 Å beneath it as cut"}, "method": {"name": "r²SCAN+rVV10 on a slab", "program": "dft", "known_error": "In our r²SCAN tests on four faces of Fe and Ni, work functions were 0.25 to 1.0 eV too low, and Fe's mean surface energy matched measurement; other magnets' are untested."}, "notes": ["The slab was started in the crystal's magnetic order, and no other was tried at the face.", "The surface stress is rough: in our test on one face of a metal, it went from 0.8 to 1.9 N/m with the mesh and the thickness.", "The moments are sizes, for each element's outermost atoms, however deep those lie. Each is within a sphere whose radius is about 0.4 of its atom's shortest bond, so a change in that bond at the face changes the value by that alone.", "The cut breaks 10.7 Eu–As (2.98 to 3.06 Å), 3.6 Al–As (2.52 Å) and 3.6 Eu–Al (3.51 Å) bonds per nm², besides 1.8 Al–Al (3.07 Å) contacts, for the two new faces together.", "The slab is bare and stoichiometric. A learned potential (PET-OMat) chose its cut and starting positions, from which r²SCAN+rVV10 relaxed it. A reconstruction may have been missed, and no other thickness was tried.", "The remaining notes are on the crystal's structure and ground state.", "r²SCAN can make the volume of a compound of divalent Eu 5% too small."], "caution": "The crystal's structure or ground state is in some doubt; see the notes after the results.", "values": {"surface_energy_J_per_m2": 0.93, "work_function_eV": 2.99, "tensile_surface_stress_averaged_over_directions_N_per_m": 0.8, "outer_atoms_move_out_from_slab_middle_A": {"Al": -0.44, "As": 0.19}, "moment_within_spheres_of_topmost_atoms_μB": {"Eu": 6.86}, "their_moment_within_spheres_in_the_crystal_μB": {"Eu": 6.8}}, "structure": {"cell": {"a": 13.251, "b": 10.296, "c": 6.667, "beta": 90.59}, "sites": [["Eu", "4e", 0, 0.0983, 0.25], ["Eu", "8f", 0.1204, 0.3722, 0.9689], ["Al", "8f", 0.2049, 0.1243, 0.5849], ["As", "8f", 0.1131, 0.3267, 0.4749], ["As", "8f", 0.1569, 0.0857, 0.9339]], "relaxed_in": "r²SCAN+rVV10", "starting_structure": "a calculated one from the Materials Project", "slab": {"atoms": 36, "thickness_A": 16.3, "surface_cell": {"a": 6.67, "b": 8.39, "gamma": 89.5}}}, "ground_state": {"method": "r²SCAN+rVV10", "program": "dft", "energy_above_hull_meV_per_atom": 0, "magnetic_order": "ferromagnetic"}, "notes_on_the_results": {"notes": ["The slab has a gap of 0.17 eV, at whose middle the Fermi level is taken.", "Another cut of this face gives 0.97 J/m².", "The remaining notes are on the crystal's structure and ground state.", "r²SCAN puts europium's filled 4f states too high, which often closes a gap, and then makes its magnetic order unreliable. In that functional the crystal's electrons nearly fill whole bands, so the real one may well be a semiconductor.", "r²SCAN+rVV10 can choose the wrong magnetic order in a metal."]}, "run_times": {"this_property": ["The learned potential PET-OMat, first guess at the structure, which DFT may not use (18 atoms): 12 s on 4 vCPUs (AMD EPYC).", "The learned potential PET-OMat, screening and relaxations of candidate slabs, 3 runs (at most 96 atoms): from 88 s (1 face) to 5.0 min (13 faces) on 16 vCPUs (AMD EPYC), summing to 10 min.", "r²SCAN+rVV10 relaxation in a fixed cell, 4 runs (spin-polarised, cell with vacuum): from 3.6 min (72 atoms, 12 k-points, 4 steps) to 9.1 min (36 atoms, 25 k-points, 10 steps) on 16 vCPUs, summing to 21 min.", "r²SCAN+rVV10 relaxation in a fixed cell (72 atoms, 15 k-points, spin-polarised, cell with vacuum, 5 steps): 14 min on 32 vCPUs (Intel Xeon).", "r²SCAN+rVV10 single point, 9 runs (spin-polarised): from 64 s (18 atoms, 490 k-points) to 8.5 min (72 atoms, 28 k-points, cell with vacuum) on 16 vCPUs, summing to 40 min.", "r²SCAN+rVV10 single point with band energies, 3 runs (spin-polarised, cell with vacuum): from 6.0 min (36 atoms, 63 k-points, bands at 20 k-points) to 39 min (72 atoms, 28 k-points, bands at 17 k-points) on 16 vCPUs, summing to 52 min.", "Together these used 40 vCPU-hours.", "These runs were for 5 cuts of its faces together."]}}